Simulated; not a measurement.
{"formula": "BaNb2O4", "space_group": "Pbcm", "property": "point defect", "of": {"defect": "O vacancy", "site": ["O", "4d", 0.4815, 0.6519, 0.25]}, "method": {"name": "HSE06 supercell at one k-point, with the atoms held where r²SCAN left them after a search in PBEsol, and corrected for its size", "program": "VASP 6.6.1, with our DFT code for the band gap and the permittivities, and pydefect 0.10.1 for the correction", "known_error": "Seven anion vacancies' levels were 0.5 eV from measured ones on average."}, "notes": ["Charges from +2 to −2 were calculated, in a supercell of 112 atoms whose images lie 11.8 Å apart. There, at one mean-value k-point, away from Γ, VASP relaxed twelve defect structures with PBEsol, and then, with r²SCAN, the best at each charge that the defect held. A relaxation stops, often at its first step in the second functional, once it is predicted to gain under 4 meV more in the first or 8 meV in the second, and that gain is counted. One that runs out of steps may have up to 50 meV left. The size correction (after Kumagai and Oba) uses a static permittivity of 10.6 to 15.6 by axis. Of three sites it is on the one that is lowest at a charge of 0, by 0.05 and 0.26 eV in PBEsol. Its other charges were started only there, and on another site its levels may differ."], "values": {"host_band_gap_eV": 1.46, "stable_charges": [0, -1], "transition_levels": [{"charges": "0/-1", "above_valence_band_eV": 1.12, "below_conduction_band_eV": 0.34}]}, "structure": {"cell": {"a": 5.12, "b": 13.248, "c": 5.907}, "sites": [["Ba", "4d", 0.2085, 0.0038, 0.25], ["Nb", "4c", 0.3481, 0.25, 0], ["Nb", "4d", 0.1533, 0.748, 0.25], ["O", "4d", 0.4815, 0.6519, 0.25], ["O", "4d", 0.4882, 0.8451, 0.25], ["O", "8e", 0.0127, 0.1513, 0.5045]], "relaxed_in": "r²SCAN", "starting_structure": "a guess, made by putting other elements into another crystal's structure, and relaxing or resizing it with learned potentials"}, "ground_state": {"method": "r²SCAN", "program": "our DFT code", "energy_above_hull_meV_per_atom": 44, "magnetic_order": "none"}, "notes_on_the_results": {"notes": ["VASP then ran HSE06 on two of the defect's structures and on the perfect cell, with the atoms held. Those are the states that were stable in r²SCAN or might become so, and the hybrid hasn't tested any other charge. The valence-band top is the perfect cell's highest level, moved by r²SCAN's step from its k-point to the true top, and the gap of 1.5 eV is HSE06's by our DFT code.", "As the Fermi level rises through the gap, the defect's charge goes from 0 to −1. (0/−1) lies 1.12 eV above the valence-band top and 0.34 eV below the conduction-band bottom. No positive state was found to be stable in the gap.", "Counting from the valence-band top, the study from r²SCAN's energies, in the same gap, has (0/−1) at 0.98 eV.", "At a charge of 0, its 3 nearest Nb (at first 2.11 to 2.15 Å away) move by under 0.05 Å on average, its nearest Ba (at first 2.52 Å away) moves by under 0.05 Å on average, and its nearest O (at first 2.56 Å away) moves by under 0.05 Å on average. At a charge of −1, with one unpaired electron and 51% of the atoms' spin on three Nb and one Ba, its 3 nearest Nb (at first 2.11 to 2.15 Å away) move by under 0.05 Å on average, its nearest Ba (at first 2.52 Å away) moves about 0.2 Å inwards, and its nearest O (at first 2.56 Å away) moves by under 0.05 Å on average.", "The remaining notes are on the crystal's structure and ground state.", "At its size, the gap in r²SCAN is typically 20 to 40% too narrow, by our tests, and can be under half the real one."]}, "run_times": {"this_property": ["Our DFT code, r²SCAN single point (28 atoms, 24 k-points): 14 s on 4 vCPUs (Intel Xeon).", "Our DFT code, HSE06 single point with band energies (28 atoms, 36 k-points, bands at 1 k-point): 2.5 min on 32 vCPUs (Intel Xeon).", "Our DFT code, HSE06 single point (28 atoms, 36 k-points): 2.1 min on 32 vCPUs (Intel Xeon).", "Our DFT code, r²SCAN single point with band energies (28 atoms, 64 k-points, bands at 4 k-points): 37 s on 4 vCPUs (Intel Xeon).", "Our DFT code, r²SCAN DFPT Γ-point phonons, permittivity and Born charges with their ground state (28 atoms, 60 k-points, further k-points of its own for the field's response): 2.8 min on 16 vCPUs (AMD EPYC).", "pydefect, finite-size charge corrections, 11 runs: 2 to 3 s each on 4 vCPUs (AMD EPYC), summing to 26 s.", "Its runs, timed or not, include those on the perfect crystal, and the semilocal search for the defect's structures."]}}